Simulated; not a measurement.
{"formula": "TaC2H6TeCl5", "space_group": "Cmc2_1", "property": "electric field gradients and quadrupole couplings", "method": {"name": "r²SCAN+rVV10", "program": "dft", "known_error": "In our tests on 74 crystals, 83 quadrupole couplings of various elements lay typically 10% from the measured ones, and within 25% four times in five, though small ones can be far off."}, "notes": ["The gradients are for atoms at rest. Vzz is the tensor's principal value of largest size. A coupling is the size of eQVzz/h, for the isotope's tabulated quadrupole moment Q (Stone, IAEA, INDC(NDS)-0833, 2021). A site's number counts its element's sites in the structure's order.", "Spin–orbit coupling is left out, which can move the gradients at and beside Ta and Te. In our tests it moved some heavy elements' by next to nothing, and Bi's in Bi₂Se₃ by over half.", "Our tests had no ²H. Where water or a CH₃, NH₃ or NH₄ group turns, a measured coupling is an average, and can be far smaller.", "The remaining notes are on the crystal's structure and ground state.", "In a crystal of molecules, the gap in r²SCAN+rVV10 was typically 35 to 45% narrower than by G₀W₀ in our tests.", "With spin–orbit coupling a gap in r²SCAN+rVV10 is usually too narrow, so it needn't be nearer the real one than the gap without."], "values": {"sites": {"Ta": {"Vzz_1e21_V_per_m2": 14.5, "asymmetry": 0.02, "isotope": "181Ta", "quadrupole_coupling_size_MHz": 1112, "highest_NQR_line_MHz": 238}, "C": {"Vzz_1e21_V_per_m2": 2.71, "asymmetry": 0.04}, "H1": {"Vzz_1e21_V_per_m2": 2.8, "asymmetry": 0.02, "isotope": "2H", "quadrupole_coupling_size_MHz": 0.194, "highest_NQR_line_MHz": 0.146}, "H2": {"Vzz_1e21_V_per_m2": 2.83, "asymmetry": 0.01, "isotope": "2H", "quadrupole_coupling_size_MHz": 0.195, "highest_NQR_line_MHz": 0.147}, "H3": {"Vzz_1e21_V_per_m2": 2.86, "asymmetry": 0.02, "isotope": "2H", "quadrupole_coupling_size_MHz": 0.197, "highest_NQR_line_MHz": 0.149}, "Te": {"Vzz_1e21_V_per_m2": -54.8, "asymmetry": 0.61}, "Cl1": {"Vzz_1e21_V_per_m2": 6.84, "asymmetry": 0.21, "Vzz_axis": "towards a neighbouring Ta", "isotope": "35Cl", "quadrupole_coupling_size_MHz": 13.5, "highest_NQR_line_MHz": 6.81}, "Cl2": {"Vzz_1e21_V_per_m2": 7.7, "asymmetry": 0.41, "Vzz_axis": "towards a neighbouring Ta", "isotope": "35Cl", "quadrupole_coupling_size_MHz": 15.2, "highest_NQR_line_MHz": 7.81}, "Cl3": {"Vzz_1e21_V_per_m2": 7.94, "asymmetry": 0.68, "Vzz_axis": "towards a neighbouring Ta", "isotope": "35Cl", "quadrupole_coupling_size_MHz": 15.7, "highest_NQR_line_MHz": 8.42}, "Cl4": {"Vzz_1e21_V_per_m2": 8.37, "asymmetry": 0.54, "Vzz_axis": "at 15° to its shortest bond (to Ta)", "isotope": "35Cl", "quadrupole_coupling_size_MHz": 16.5, "highest_NQR_line_MHz": 8.66}}}, "structure": {"cell": {"a": 8.055, "b": 11.981, "c": 10.759}, "sites": [["Ta", "4a", 0, 0.2101, 0], ["C", "8b", 0.1923, 0.4536, 0.205], ["H", "8b", 0.1654, 0.3877, 0.2717], ["H", "8b", 0.1921, 0.4643, 0.7481], ["H", "8b", 0.1904, 0.0619, 0.6582], ["Te", "4a", 0, 0.4516, 0.0686], ["Cl", "4a", 0, 0.0221, 0.9511], ["Cl", "4a", 0, 0.1815, 0.2142], ["Cl", "4a", 0, 0.2731, 0.7941], ["Cl", "8b", 0.2137, 0.2643, 0.5033]], "relaxed_in": "r²SCAN+rVV10", "starting_structure": "a measured one from the Crystallography Open Database"}, "ground_state": {"method": "r²SCAN+rVV10", "program": "dft", "energy_above_hull_meV_per_atom": 48, "magnetic_order": "none"}, "notes_on_the_results": {"notes": ["By Löwdin's projections, Cl2's p orbital along the axis of Vzz holds 1.69 electrons, and the two across it 1.83 each on average; Cl3's p orbital along the axis of Vzz holds 1.69 electrons, and the two across it 1.83 each on average; Cl4's p orbital along the axis of Vzz holds 1.68 electrons, and the two across it 1.83 each on average. These counts move charge from anions to cations, so they compare only between sites with like neighbours, and to about 0.03 electron. In our tests an imbalance of under 0.2 electron followed the gradient poorly."]}, "run_times": {"this_property": ["r²SCAN+rVV10 single point with electric field gradients (30 atoms, 96 k-points): 15 s on 16 vCPUs (AMD EPYC).", "r²SCAN+rVV10 single point (30 atoms, 96 k-points): 32 s on 16 vCPUs (AMD EPYC).", "Together these used 13 vCPU-minutes."]}}